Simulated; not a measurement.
{"formula": "Tl2Sn3Te4", "space_group": "C2/m", "property": "band gap", "method": {"name": "HSE06, without phonons or spin–orbit coupling, but for the values that name the coupling", "program": "dft", "known_error": "In our tests on 27 semiconductors to which it gave under 1 eV, HSE06 missed the measured gap by 0.2 eV on average."}, "notes": ["HSE06's band edges were sought on its k-mesh, at points where the ground state's bands lie at or near their edges, and where its own levels pointed to a narrower gap. So a place that symmetry doesn't fix is usually taken from those bands, and is only rough.", "The change that spin–orbit coupling makes to the gap is from HSE06 made self-consistent with it.", "In our tests on 16 gaps under 4 eV, HSE06 with the coupling was 0.2 eV narrower than measured on average, and it can be 1 eV narrower in an ionic crystal.", "Coordinates of k are in the reciprocal axes of the conventional cell."], "caution": "Some of these results are doubtful; see the notes after them.", "structure": {"cell": {"a": 14.443, "b": 4.523, "c": 10.586, "beta": 117.08}, "sites": [["Tl", "4i", 0.4158, 0, 0.5799], ["Sn", "2a", 0, 0, 0], ["Sn", "4i", 0.2121, 0, 0.7939], ["Te", "4i", 0.1834, 0, 0.3027], ["Te", "4i", 0.3842, 0, 0.0806]], "relaxed_in": "r²SCAN+rVV10", "starting_structure": "a calculated one from the Alexandria database"}, "values": {"band_gap_eV": 0.13, "gap_type": "indirect", "valence_top_at": "zone-boundary point k = (0, 0, 0.5)", "conduction_bottom_at": "Γ", "least_direct_gap_eV": 0.79, "least_direct_gap_at": "near k = (0.29, 0, −0.34)", "band_gap_with_spin_orbit_eV": 0.0}, "ground_state": {"method": "r²SCAN+rVV10", "program": "dft", "energy_above_hull_meV_per_atom": 42, "band_gap_eV": 0.0, "band_gap_with_spin_orbit_eV": 0.0, "magnetic_order": "none"}, "notes_on_the_results": {"notes": ["With the coupling, any gap is under 0.05 eV.", "The remaining notes are on the crystal's structure and ground state.", "The ground state's bands, in r²SCAN+rVV10, touch or overlap only slightly, and that functional can close a real gap."]}, "run_times": {"this_property": ["HSE06 single point with band energies, 12 runs (9 atoms): from 19 s (30 k-points, bands at 11 k-points) to 59 s (54 k-points, bands at 9 k-points) on 16 vCPUs (Intel Xeon), summing to 7.4 min.", "HSE06+SOC single point with band energies (9 atoms, 30 k-points, bands at 1 k-point): 3.1 min on 32 vCPUs (Intel Xeon).", "Together these used 3.6 vCPU-hours."]}}